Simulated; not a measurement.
{"formula": "Tl5I5Br", "space_group": "C2/m", "property": "relaxed structure and formation energy", "method": {"name": "r²SCAN+rVV10", "program": "our DFT code"}, "notes": ["A learned potential took the relaxation's first steps, and DFT finished it. No distortion of lower symmetry was looked for, except any that an order of spins or orbitals brings, so the crystal may be unstable against one.", "The values with spin–orbit coupling rest on a further run, with no atom moved. All the others leave it out. In our tests on six compounds, our DFT code and VASP differed by 0.01 eV per atom on average in the coupling's effect on the formation energy.", "The hull is built from a list of measured and predicted phases of these elements, in the same method. Most of those were relaxed by a learned potential and then loosely by DFT, which in a few left the potential's cell as it was.", "Without spin–orbit coupling, which lowers free atoms of Tl, Pb, Bi and Po, the cohesive energy is too high.", "The states at the Fermi level are averaged over about 0.1 eV.", "A label such as Tl1 counts that element's sites, in the structure's order.", "The formation energy is relative to hcp Tl, solid I₂ and solid Br₂.", "Our list of phases has no other structure of this formula, so none was compared."], "structure": {"cell": {"a": 15.115, "b": 6.637, "c": 9.468, "beta": 108.22}, "sites": [["Tl", "2a", 0, 0, 0], ["Tl", "4i", 0.3423, 0, 0.671], ["Tl", "4i", 0.34, 0, 0.1712], ["I", "2d", 0, 0.5, 0.5], ["I", "4i", 0.1686, 0, 0.83], ["I", "4i", 0.17, 0, 0.3389], ["Br", "2b", 0, 0.5, 0]], "relaxed_in": "r²SCAN+rVV10", "before_relaxation": {"source": "a calculated one from the Alexandria database", "space_group": "C2/m", "cell": {"a": 15.547, "b": 6.776, "c": 9.752, "beta": 108.42}, "sites": [["Tl", "2a", 0, 0, 0], ["Tl", "4i", 0.3407, 0, 0.6688], ["Tl", "4i", 0.343, 0, 0.175], ["I", "2d", 0, 0.5, 0.5], ["I", "4i", 0.1728, 0, 0.8407], ["I", "4i", 0.1746, 0, 0.3333], ["Br", "2b", 0, 0.5, 0]]}}, "values": {"formation_energy_eV_per_atom": -0.637, "energy_above_hull_meV_per_atom": 67, "cohesive_energy_eV_per_atom": 2.5, "band_gap_eV": 0.0, "states_at_fermi_level_per_eV_per_atom": 0.37, "unenhanced_sommerfeld_coefficient_mJ_per_K2_per_mol_of_atoms": 0.87, "density_g_per_cm3": 6.39, "volume_Å3_per_atom": 41.01, "magnetic_order": "none", "formation_energy_with_spin_orbit_eV_per_atom": -0.572, "band_gap_with_spin_orbit_eV": 0.0, "states_at_fermi_level_with_spin_orbit_per_eV_per_atom": 0.39, "dimensions_of_bonding": 3, "is_polar": false, "nearest_neighbours_Å": {"Tl–I": 3.27, "Tl–Br": 3.28}, "neighbours": {"Tl1": "2 Br at 3.32 Å and 4 I (2 at 3.41 and 2 at 3.43 Å) [TlBr₂I₄ octahedron]", "Tl2 and Tl3": "5 I at 3.27 to 3.45 Å and 1 Br at 3.28 to 3.31 Å [TlI₅Br octahedron, angles 86 to 93°]", "I1": "4 Tl (2 at 3.27 and 2 at 3.29 Å)", "I2 and I3": "5 Tl at 3.32 to 3.45 Å", "Br": "6 Tl (2 at 3.28, 2 at 3.31 and 2 at 3.32 Å)"}, "lowest_mixture_of_other_formulas": [{"formula": "TlI", "space_group": "Cmcm", "share_of_atoms": 0.636, "formation_energy_eV_per_atom": -0.724, "structure_is_from": "the Materials Project"}, {"formula": "TlBr", "space_group": "Pm-3m", "share_of_atoms": 0.182, "formation_energy_eV_per_atom": -0.954, "structure_is_from": "the Materials Project"}, {"formula": "TlI3", "space_group": "Pnma", "share_of_atoms": 0.182, "formation_energy_eV_per_atom": -0.383, "structure_is_from": "the Materials Project"}], "energy_above_that_mixture_meV_per_atom": 67}, "notes_on_the_results": {"notes": ["Through its 4 I and 2 Br, Tl1 shares edges with 10 Tl, and corners with 6 Tl (Tl–Br/I–Tl 178 to 180°). Through its 5 I and 1 Br, Tl2 shares edges with 9 Tl, and corners with 6 Tl (Tl–I/Br–Tl 174 to 180°). Through its 5 I and 1 Br, Tl3 shares edges with 10 Tl, and corners with 4 Tl (Tl–I/Br–Tl 176 to 180°).", "No moments survive from a start with parallel spins.", "Its Fermi level lies about 0.5 eV below a gap of about 2.0 eV, with 1 hole between them for every 11 atoms."], "on_the_method": {"known_error": "On compounds with a large volume per atom in our tests, it missed measured formation enthalpies by 0.06 eV per atom and volumes by 1.7% on average. Its competing phases and elements may have used any of our builds. Put on one zero, their energies agreed within 0.13 meV per atom in nine of ten, but about one magnetic run in fifty ended in another state."}}, "run_times": {"relaxation_and_ground_state": ["The learned potential PET-MAD, first guess at the structure, which DFT may not use (11 atoms): 13 s on 4 vCPUs (Intel Xeon).", "Our DFT code, r²SCAN+rVV10 single point, 2 runs (11 atoms): 8 s (36 k-points, light settings) and 24 s (30 k-points, spin-polarised) on 4 vCPUs.", "Our DFT code, r²SCAN+rVV10 single point (11 atoms, 36 k-points, spin-polarised, light settings): 6 s on 16 vCPUs (AMD EPYC).", "Our DFT code, r²SCAN+rVV10 relaxation, 2 runs (11 atoms): 19 s (100 k-points, 7 steps) and 26 s (240 k-points, 5 steps) on 16 vCPUs (AMD EPYC).", "Our DFT code, r²SCAN+rVV10 single point with band energies (11 atoms, 120 k-points, bands at 154 k-points): 26 s on 16 vCPUs (AMD EPYC).", "Our DFT code, r²SCAN+rVV10 single point with density of states (11 atoms, 36 k-points, 288-point k-mesh for the density of states): 11 s on 16 vCPUs (AMD EPYC).", "Our DFT code, r²SCAN+rVV10+SOC single point with density of states (11 atoms, 36 k-points, 288-point k-mesh for the density of states): 43 s on 16 vCPUs (Intel Xeon).", "Together these used 38 vCPU-minutes."]}}